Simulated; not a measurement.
{"formula": "Mn3ReO6", "space_group": "P1", "property": "electric field gradients and quadrupole couplings", "method": {"name": "r²SCAN+U (U = 1.7 eV on Mn)", "program": "dft", "known_error": "In our tests on 74 crystals, none a known magnet or with a U, 83 quadrupole couplings lay typically 10% from the measured ones, but small ones can be far off, and in four salts with nearly degenerate d orbitals Fe's Mössbauer splittings were mostly 1.6 to 3 times too large."}, "notes": ["The gradients are for atoms at rest. Vzz is the tensor's principal value of largest size. A coupling is the size of eQVzz/h, for the isotope's tabulated quadrupole moment Q (Stone, IAEA, INDC(NDS)-0833, 2021). A site's number counts its element's sites in the structure's order. The gradients are calculated with harder PAW data than usual, which can change the gradients at elements other than Re by about a tenth.", "Spin–orbit coupling is left out, which can move the gradients at and beside Re. In our tests it moved some heavy elements' by next to nothing, and Bi's in Bi₂Se₃ by over half.", "The gradients are those of the magnetic state, whose order, uneven filling of the orbitals or slight distortion can give a site a gradient or an asymmetry that the structure's symmetry forbids. Where it makes a site's atoms differ, the largest is given. An NQR line leaves out the hyperfine field of that order, which would split it.", "The remaining notes are on the crystal's structure and ground state.", "The magnetic orders were compared without spin–orbit coupling, which is strong on Re, and can change which is lowest.", "r²SCAN+U can choose the wrong magnetic order, or give one to a crystal that really has none."], "caution": "Some of these results are doubtful; see the notes after them.", "structure": {"cell": {"a": 5.293, "b": 5.376, "c": 7.735, "alpha": 89.73, "beta": 89.6, "gamma": 89.87}, "sites": [["Mn", "1a", 0, 0, 0], ["Mn", "1a", 0.0014, 0.9137, 0.4862], ["Mn", "1a", 0.4803, 0.5047, 0.9852], ["Mn", "1a", 0.4841, 0.4125, 0.5009], ["Mn", "1a", 0.4945, 0.9624, 0.7403], ["Mn", "1a", 0.99, 0.4515, 0.2383], ["Re", "1a", 0.4999, 0.9465, 0.2339], ["Re", "1a", 0.9854, 0.4634, 0.7361], ["O", "1a", 0.1086, 0.5326, 0.4964], ["O", "1a", 0.1377, 0.7652, 0.798], ["O", "1a", 0.2, 0.7564, 0.1628], ["O", "1a", 0.3003, 0.2935, 0.79], ["O", "1a", 0.3326, 0.2321, 0.158], ["O", "1a", 0.379, 0.0272, 0.4677], ["O", "1a", 0.6216, 0.8838, 0.9966], ["O", "1a", 0.6377, 0.6384, 0.3017], ["O", "1a", 0.6793, 0.6376, 0.675], ["O", "1a", 0.8176, 0.1036, 0.2835], ["O", "1a", 0.8358, 0.1697, 0.6568], ["O", "1a", 0.8666, 0.3875, 0.9677]], "relaxed_in": "r²SCAN+U (U = 1.7 eV on Mn)", "starting_structure": "a calculated one from the Materials Project"}, "values": {"sites": {"Mn1": {"Vzz_1e21_V_per_m2": -3.9, "asymmetry": 0.52, "isotope": "55Mn", "quadrupole_coupling_size_MHz": 31.1, "highest_NQR_line_MHz": 8.9}, "Mn2": {"Vzz_1e21_V_per_m2": -4.84, "asymmetry": 0.14, "isotope": "55Mn", "quadrupole_coupling_size_MHz": 38.6, "highest_NQR_line_MHz": 11.5}, "Mn3": {"Vzz_1e21_V_per_m2": -4.14, "asymmetry": 0.42, "isotope": "55Mn", "quadrupole_coupling_size_MHz": 33.0, "highest_NQR_line_MHz": 9.59}, "Mn4": {"Vzz_1e21_V_per_m2": -4.08, "asymmetry": 0.44, "isotope": "55Mn", "quadrupole_coupling_size_MHz": 32.5, "highest_NQR_line_MHz": 9.43}, "Mn5": {"Vzz_1e21_V_per_m2": -3.92, "asymmetry": 0.76, "isotope": "55Mn", "quadrupole_coupling_size_MHz": 31.3, "highest_NQR_line_MHz": 8.62}, "Mn6": {"Vzz_1e21_V_per_m2": -3.56, "asymmetry": 0.84, "isotope": "55Mn", "quadrupole_coupling_size_MHz": 28.4, "highest_NQR_line_MHz": 7.73}, "Re1": {"Vzz_1e21_V_per_m2": 5.32, "asymmetry": 0.32, "Vzz_axis": "at 42° to its shortest bond (to O)", "isotope": "187Re", "quadrupole_coupling_size_MHz": 250, "highest_NQR_line_MHz": 73.4}, "Re2": {"Vzz_1e21_V_per_m2": 9.31, "asymmetry": 0.64, "Vzz_axis": "at 44° to its shortest bond (to O)", "isotope": "187Re", "quadrupole_coupling_size_MHz": 437, "highest_NQR_line_MHz": 123}, "O1": {"Vzz_1e21_V_per_m2": 3.43, "asymmetry": 0.52, "isotope": "17O", "quadrupole_coupling_size_MHz": 2.12, "highest_NQR_line_MHz": 0.607}, "O2": {"Vzz_1e21_V_per_m2": 1.41, "asymmetry": 0.95, "isotope": "17O", "quadrupole_coupling_size_MHz": 0.872, "highest_NQR_line_MHz": 0.232}, "O3": {"Vzz_1e21_V_per_m2": 3.91, "asymmetry": 0.36, "isotope": "17O", "quadrupole_coupling_size_MHz": 2.42, "highest_NQR_line_MHz": 0.709}, "O4": {"Vzz_1e21_V_per_m2": 3.04, "asymmetry": 0.67, "isotope": "17O", "quadrupole_coupling_size_MHz": 1.88, "highest_NQR_line_MHz": 0.526}, "O5": {"Vzz_1e21_V_per_m2": 1.61, "asymmetry": 0.93, "isotope": "17O", "quadrupole_coupling_size_MHz": 0.996, "highest_NQR_line_MHz": 0.266}, "O6": {"Vzz_1e21_V_per_m2": 3.23, "asymmetry": 0.47, "isotope": "17O", "quadrupole_coupling_size_MHz": 2.0, "highest_NQR_line_MHz": 0.577}, "O7": {"Vzz_1e21_V_per_m2": 3.38, "asymmetry": 0.19, "isotope": "17O", "quadrupole_coupling_size_MHz": 2.09, "highest_NQR_line_MHz": 0.624}, "O8": {"Vzz_1e21_V_per_m2": -2.25, "asymmetry": 0.16, "isotope": "17O", "quadrupole_coupling_size_MHz": 1.39, "highest_NQR_line_MHz": 0.415}, "O9": {"Vzz_1e21_V_per_m2": 3.13, "asymmetry": 0.78, "isotope": "17O", "quadrupole_coupling_size_MHz": 1.94, "highest_NQR_line_MHz": 0.532}, "O10": {"Vzz_1e21_V_per_m2": -3.21, "asymmetry": 0.95, "isotope": "17O", "quadrupole_coupling_size_MHz": 1.99, "highest_NQR_line_MHz": 0.53}, "O11": {"Vzz_1e21_V_per_m2": -1.36, "asymmetry": 0.76, "isotope": "17O", "quadrupole_coupling_size_MHz": 0.845, "highest_NQR_line_MHz": 0.232}, "O12": {"Vzz_1e21_V_per_m2": 2.96, "asymmetry": 0.1, "isotope": "17O", "quadrupole_coupling_size_MHz": 1.83, "highest_NQR_line_MHz": 0.549}}}, "ground_state": {"method": "r²SCAN+U", "program": "dft", "energy_above_hull_meV_per_atom": 31, "magnetic_order": "ferrimagnetic", "kind_of_order_is_decided_in_this_method": false}, "notes_on_the_results": {"notes": ["By Löwdin's projections, Re1's d orbitals hold 4.69 electrons, and dxy + dx²−y² − (dxz + dyz)/2 − dz² is +0.18, with z along the axis of Vzz; Re2's d orbitals hold 4.68 electrons, and dxy + dx²−y² − (dxz + dyz)/2 − dz² is +0.18, with z along the axis of Vzz. These counts move charge from anions to cations, so they compare only between sites with like neighbours, and to about 0.03 electron. A positive imbalance makes Vzz more positive, but uneven p orbitals, which aren't counted, often outweigh it.", "At Mn1, Mn2, Mn3, Mn4, Mn5, Mn6, O1, O2, O3, O4, O5, O6, O7, O8, O9, O10, O11 and O12, a coarser mesh of k-points may change the gradient by up to a quarter, or by 0.04 × 10²¹ V/m² where it is small.", "Where the asymmetry is near 1, Vzz's sign and axis say little.", "The remaining notes are on the crystal's structure and ground state.", "The crystal's relaxation began in space group P2_1/c with 20 atoms in the primitive cell, and didn't keep that symmetry.", "The magnetic order is undecided, since the lowest states are too close to rank with confidence.", "The electrons with a U may settle in several states, and this is the lowest that a search found in this cell.", "The crystal comes out as a metal with its U, which suits insulators: a U favours moments, and an order of charges or orbitals that would open a gap can be missed."]}, "run_times": {"this_property": ["r²SCAN+U single point with electric field gradients (20 atoms, 840 k-points, spin-polarised, 800 eV cutoff): 20 min on 32 vCPUs (AMD EPYC).", "r²SCAN+U single point with electric field gradients (20 atoms, 392 k-points, spin-polarised, 800 eV cutoff): 11 min on 16 vCPUs (AMD EPYC).", "r²SCAN+U single point (20 atoms, 392 k-points, spin-polarised): 4.5 min on 16 vCPUs (AMD EPYC).", "Together these used 15 vCPU-hours."]}}